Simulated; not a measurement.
{"property": "capture of carriers at a defect's level", "host": "monoclinic HfO₂", "formula": "HfO2", "space_group": "P2_1/c", "defect": "Os on a site of Hf", "symbol": "Os_Hf", "level": "(-2/-3)", "series": ["Capture at the levels of Os_Hf in monoclinic HfO₂", "Capture at the (-2/-3) level of Os_Hf in monoclinic HfO₂, alone and with a neighbouring defect", "Capture at the (-2/-3) level of defects on a site of Hf in monoclinic HfO₂", "Capture at the (-2/-3) level of Os on a cation's site, in several hosts"], "method": "Every value is calculated by DFT, and not measured, in our plane-wave PAW DFT code. Each is under its method's name: the screened hybrid HSE06; DD-r²SCAN, which is r²SCAN with a share of 1/ε∞ = 0.22 of unscreened exact exchange; the middle-range hybrid HISS; or plain r²SCAN, whose gap is too narrow. The cell has 144 sites, on r²SCAN's lattice, with one mean-value k-point and smooth cutoffs centred on 510 eV (HSE06 and HISS) and 540 eV (DD-r²SCAN and r²SCAN). Each charge's start came from a search of many sites, shapes and spins in r²SCAN and HSE06. HSE06 relaxed those starts. To find two states that a downhill path joins, one charge's structure is then given the other charge and relaxed. Each method relaxed both states at those spins, and followed each along the line through the minima, with closed shells kept unpolarised. Lower electronic states were searched for at both minima's structures, and not at the other points. The points take a looser SCF tolerance than the default, which moved a test's energy by under 0.2 meV. Where the carrier leaves its orbital on the defect, the difference of the two curves is extended as a straight line. Levels have Kumagai and Oba's correction (Phys. Rev. B 89, 195205), and count from that method's own band edges. The ions beyond the cell are added, as a second vibration that a point charge displaces, to the relaxation energies, Huang–Rhys factors, light, barriers and cross-sections. Cross-sections follow Alkauskas, Yan and Van de Walle (Phys. Rev. B 90, 075202), on each method's anharmonic curves. All take HSE06's electron–phonon coupling with the bands within 26 meV of the edge, uncorrected for the cell's charge, and a point charge's Sommerfeld factor at HSE06's harmonic mean mass. That analysis is by our own code. There is no spin–orbit coupling, dispersion term, vibrational entropy or narrowing of the gap by vibrations.", "lab_check": {"result": "This kind missed most of the marks that were set before it was compared with measurements. Only its levels passed. The figures are HSE06's, mostly for Si, Ge and GaN, and no gate oxide or silicon nitride was checked.", "levels": "Passed in HSE06 and DD-r²SCAN, and missed in the other two. 55 of 57 were found, and missed by 0.13 eV on average (10% of the gap), and by up to 0.67. DD-r²SCAN's missed by 0.13, HISS's by 0.18 and r²SCAN's by 0.28. Differences within a host missed by 0.14 eV, which is 90% of their mean size, though those over 0.2 eV had the right sign in 93% of pairs. The only three in oxides (Ga₂O₃ and ZnO) were all about 0.4 eV too shallow (34 to 71% of their depth). HSE06's gaps of GaN and AlN are 8% too narrow, and the other hybrids' 5 to 16% too wide. Oxides' gaps may be further off.", "relaxation_energies": "Missed. 20 were too large by 0.17 eV on average (53% of the measured mean), as an offset and not a factor, and the other hybrids' were larger still. In GaN about 0.07 eV of that comes from how the measured ones are defined. Changes within a host were good to 28%, and those over 0.1 eV had the right sign in 96% of pairs. Ten phonon energies were 37% too low, largely as they leave out the ions beyond the cell.", "light": "Missed. All 16 energies were too low, by 0.45 eV on average (17%; DD-r²SCAN's missed by 12% and HISS's by 11%) and by up to 1.3 in ZnO, though changes over 0.2 eV within a host all had the right sign. Ten widths in GaN were within 11% on average, but their order was unreliable.", "cross_sections": "Missed badly. 30 of 44 got a value. The 16 that release under three times their relaxation energy were off by a median factor of 10, and by up to 10⁵. The other 14 were off by a median factor of about 6,000, and by up to 10¹⁰ or more, nearly all too low, as were all 7 at attractive centres.", "barriers": "Missed. The cross-sections' own had a value for only 11, which missed by 0.02 eV on average, or as much as their size. Of the 16 classical barriers on the curves, 8 were under 0.1 eV, and the rest were 0.12 to 2.3 eV. So a high barrier or a small cross-section here doesn't show that the real capture is slow."}, "known_error": "A random sample, of 69 levels of 25 defects, was repeated in HSE06 in a cell about twice as large, at one k-point. In gaps over 2 eV the levels moved by 0.3% of the gap on average, the relaxation energies by 1.5% of their mean and the barriers by 5% of theirs. In narrower gaps those were 1.3%, 7% and 27%, the last mostly in a few cases. Cross-sections typically moved under twofold, but at worst by over 10⁵ (in Ge). By the later, fuller set of those repeats, about one in nine distances between the minima, and one in seven Huang–Rhys factors, moved by 10% or more. Searching 26 crossings in all coordinates changed their barriers by about 20% of their mean, and lowered 5 by over 0.1 eV. In a small cell, VASP's HSE06 repeated 172 sums of the two relaxation energies to 0.3% of their mean in the wider gaps, and to 0.5% in the narrower. In one more it ended in another electronic state, and was 55% higher. A barrier that rests on an extended curve is rough. Searching 47 defects again, with three times the random moves, found a state that was over 0.1 eV lower at 5 of their 154 stable charges (3%), all in oxides.", "definitions": "Q is the mass-weighted distance along the straight line from the higher charge's minimum (x = 0) to the lower's (x = 1). A charge's relaxation energy is its energy at the other's structure above its own minimum. Its phonon energy is from the cell's curvature along Q about that minimum, and its Huang–Rhys factor counts the phonons in its relaxation. A barrier on the curves is the least classical energy at which the two states meet, with the carrier at its band's edge. Tunnelling or a crossing off the line can make a real activation energy far lower, and a repulsive centre's field adds to it. Marcus's is (released − λ)²/4λ, for the mean relaxation energy λ, where the two are within twofold. A capture is inverted if it releases more than the final charge's relaxation energy. Light's energies are vertical ones, between the level and that band's edge. They're given where they lie in the gap and both charges keep the carrier on the defect, and don't show that it glows. A width is at half height, for a Gaussian. It takes one vibration along the line for all those in the cell, and so is narrower than they would give wherever soft and stiff ones both take part. A cross-section is for direct capture by many phonons alone, into one final structure, and is the coefficient over √(3kT/m), with the density-of-states mass. It leaves out capture through excited or hydrogen-like states, other vibrations, Auger capture and light, so a real one can be far larger. The carrier is taken to be in its band, though many oxides trap holes by themselves. A host's atom between the sites, with an empty site beside it, has sometimes just swung aside by about 1 Å, with its bonds whole. A small v is a vacancy.", "notes_with_values_in_HSE06_unless_they_name_another_method": ["In this host HSE06 traps a hole with no defect, about 0.11 eV from its band's edge. So a defect binds one only by as much as its level is deeper than that.", "Some of these results are doubtful; see the notes after them."], "band_gap_eV": {"HSE06": 5.72, "DD-r²SCAN": 6.58, "HISS": 6.58, "r²SCAN": 4.59}, "level_above_valence_band_eV": {"HSE06": 5.05, "DD-r²SCAN": 5.46, "HISS": 5.9, "r²SCAN": 4.13}, "distance_between_the_minima_u½Å": {"HSE06": 17.91, "DD-r²SCAN": 17.74, "HISS": 17.52, "r²SCAN": 17.87}, "longest_move_of_an_atom_Å": {"HSE06": 1.23, "DD-r²SCAN": 1.22, "HISS": 1.21, "r²SCAN": 1.23}, "part_of_each_relaxation_energy_from_ions_beyond_the_cell_eV": 0.28, "states": [{"charge": -2, "net_spin_μB": 0, "structure_in_HSE06": "One Os lies 0.37 Å from a 7-fold site of Hf, with 6 O at 2.03 to 2.33 Å and 1 Hf at 2.84 Å.", "relaxation_energy_eV": {"HSE06": 2.17, "DD-r²SCAN": 2.28, "HISS": 2.35, "r²SCAN": 2.05}, "phonon_energy_meV": {"HSE06": 21, "DD-r²SCAN": 21, "HISS": 21, "r²SCAN": 21}, "Huang_Rhys_factor": {"HSE06": 93.0, "DD-r²SCAN": 99.0, "HISS": 100.0, "r²SCAN": 88.0}}, {"charge": -3, "net_spin_μB": 1, "structure_in_HSE06": "One Os lies 0.93 Å from a 7-fold site of Hf, with 4 O at 1.97 to 2.09 Å and 1 Hf at 2.63 Å.", "relaxation_is_a_rough_one_from_an_extended_curve_in": "HSE06, DD-r²SCAN, HISS and r²SCAN", "relaxation_energy_eV": {"HSE06": 3.18, "DD-r²SCAN": 2.99, "HISS": 3.55, "r²SCAN": 2.61}, "phonon_energy_meV": {"HSE06": 21, "DD-r²SCAN": 21, "HISS": 20, "r²SCAN": 21}, "Huang_Rhys_factor": {"HSE06": 140.0, "DD-r²SCAN": 140.0, "HISS": 160.0, "r²SCAN": 120.0}}], "electron_capture": {"reaction": "Os_Hf(-2) + e⁻ → Os_Hf(-3)", "centre": "repulsive", "energy_released_eV": {"HSE06": 0.67, "DD-r²SCAN": 1.12, "HISS": 0.68, "r²SCAN": 0.46}, "Marcus's_barrier_eV": {"HSE06": 0.37, "DD-r²SCAN": 0.22, "HISS": 0.44, "r²SCAN": 0.37}, "absorbed_light_that_frees_the_carrier_eV": {"HSE06": 2.84, "DD-r²SCAN": 3.4, "HISS": 3.02, "r²SCAN": 2.51}, "doubts_on_the_cross_section": "The coupling along the line is very weak, as it is where symmetry forbids it, so other vibrations, or a band just past the edge, may carry the capture.", "direct_multiphonon_cross_section_at_300_K_cm²": {"HSE06": "under 1e-24", "DD-r²SCAN": "under 1e-24", "HISS": "under 1e-24", "r²SCAN": "under 1e-24"}, "in_HSE06": {"coupling_eV_per_u½Å": 0.0007, "coupling_taken_at": "Os_Hf(-3)", "Sommerfeld_factor_at_300_K": 0.00016}}, "hole_capture": {"reaction": "Os_Hf(-3) + h⁺ → Os_Hf(-2)", "centre": "attractive", "energy_released_eV": {"HSE06": 5.05, "DD-r²SCAN": 5.46, "HISS": 5.9, "r²SCAN": 4.13}, "barrier_rests_on_an_extended_curve_in": "r²SCAN", "barrier_on_the_curves_eV": {"HSE06": "not found, as too few points count", "DD-r²SCAN": "not found, as too few points count", "HISS": "not found, as too few points count"}, "Marcus's_barrier_eV": {"HSE06": 0.53, "DD-r²SCAN": 0.76, "HISS": 0.74, "r²SCAN": 0.35}, "emitted_light_eV": {"HSE06": 2.87, "DD-r²SCAN": 3.18, "HISS": 3.55, "r²SCAN": 2.07}, "its_width_at_0_K_eV": {"HSE06": 0.39, "DD-r²SCAN": 0.39, "HISS": 0.39}, "doubts_on_the_cross_section": "In r²SCAN the curves cross close to the minimum at which the coupling was taken, where a coupling that is linear in the move vanishes, so the cross-section may be off tenfold or more, mostly by being too small. An attractive centre often captures much faster through its hydrogen-like states.", "direct_multiphonon_cross_section_at_300_K_cm²": {"r²SCAN": 5.5e-24}, "in_HSE06": {"coupling_eV_per_u½Å": 0.011, "coupling_taken_at": "Os_Hf(-3)", "Sommerfeld_factor_at_300_K": 45.0}}, "agreement_between_methods": {"the_level_lies": {"in the gap's upper half": "HSE06, DD-r²SCAN, HISS and r²SCAN"}, "the_electron's_capture_is": {"not inverted": "HSE06, DD-r²SCAN, HISS and r²SCAN"}, "the_hole's_capture_is": {"inverted": "HSE06, DD-r²SCAN, HISS and r²SCAN"}, "range_of_λ_among_the_hybrids_as_percent_of_its_mean": 11}, "atoms_in_HSE06": {"orbital_that_takes_the_carrier": "By Löwdin's projections at x = 0.5 and one k-point, which can make like atoms differ, it has 73% on Os1 (mostly d), and 1% on the half of the atoms that is furthest from the defect.", "bonds_and_near_distances_that_change_most_Å_from_-2_to_-3": ["Os1–O2 2.053 → 3.117", "Hf2–Os1 3.645 → 2.629", "O4–Os1 2.146 → 3.148", "O5–Os1 2.233 → 3.195", "O7–Os1 2.908 → 2.081", "Hf1–Os1 2.843 → 3.656"], "columns": "atom | place at x = 0, in Å from the defect's middle | move to x = 1, in Å | moments at x = 0 and 1, in μB | Bader charges likewise", "nearest_atoms": ["Os1 | 0.00 0.00 0.00 | 0.13 -0.11 -1.22 | 0.00 0.88 | 1.25 0.80", "O1 | 1.74 1.03 -0.17 | -0.06 -0.17 -0.05 | 0.00 0.01 | -1.28 -1.31", "O2 | 0.71 -0.94 1.68 | -0.14 0.21 0.12 | 0.00 0.00 | -1.27 -1.30", "O3 | 1.03 -1.57 -1.02 | 0.02 -0.24 0.15 | 0.00 0.06 | -1.29 -1.28", "O4 | -1.19 1.54 0.90 | -0.16 0.06 0.06 | 0.00 0.00 | -1.35 -1.35", "O5 | -1.74 -1.23 0.67 | -0.19 -0.15 0.19 | 0.00 0.00 | -1.37 -1.37", "O6 | -0.76 1.32 -1.76 | -0.06 0.25 -0.01 | 0.00 0.05 | -1.36 -1.35", "Hf1 | 2.24 0.34 1.71 | -0.03 -0.06 0.05 | 0.00 0.00 | 2.70 2.75", "Hf2 | 0.31 -2.19 -2.90 | 0.06 0.02 0.06 | 0.00 -0.02 | 2.75 2.61", "O8 | 1.51 -0.73 -3.68 | 0.16 -0.19 -0.15 | 0.00 0.00 | -1.36 -1.36"]}, "curves_in_HSE06": {"columns": "x | Q in u½Å | the cell's energy in eV above its own minimum, of Os_Hf(-2) | of Os_Hf(-3). Brackets mark a point that the curve leaves out, as one charge's electrons are changing their state there or before it, and a dash one that wasn't obtained.", "points": ["-0.36 | -6.53 | 2.562 | (3.713)", "-0.26 | -4.71 | 1.383 | (2.538)", "-0.17 | -3.09 | 0.602 | (1.757)", "-0.09 | -1.64 | 0.169 | (1.325)", "0.00 | 0.00 | 0.000 | (1.157)", "0.10 | 1.79 | 0.175 | (1.333)", "0.20 | 3.58 | 0.611 | (1.770)", "0.30 | 5.37 | 1.119 | (2.277)", "0.40 | 7.17 | 1.497 | 2.432", "0.50 | 8.96 | 1.656 | 2.084", "0.60 | 10.75 | 1.671 | 1.583", "0.70 | 12.54 | 1.666 | 1.059", "0.80 | 14.33 | 1.653 | 0.570", "0.90 | 16.12 | 1.682 | 0.165", "1.00 | 17.91 | 1.888 | 0.000", "1.09 | 19.61 | 2.351 | 0.172", "1.18 | 21.06 | 3.020 | 0.605", "1.27 | 22.69 | 4.066 | 1.385", "1.37 | 24.50 | (5.562) | 2.603"]}, "host_crystal": {"primitive_cell_Å": ["5.1136 0.0000 -0.0068", "0.0000 5.1816 0.0000", "-0.8647 0.0000 5.2237"], "supercell_matrix": [[-1, 2, -1], [1, 2, 1], [2, -1, -1]], "nearest_image_Å": 12.4, "means_over_directions_in_r²SCAN": {"optical_permittivity": 4.55, "static_permittivity": 17.6, "mean_longitudinal_optical_phonon_meV": 83}, "masses_of_one_band_and_valley_in_HSE06": {"electron": {"density_of_states": 1.6, "harmonic_mean": 1.3}, "hole": {"density_of_states": 3.1, "harmonic_mean": 2.7}}}, "notes_on_the_results": {"notes_with_values_in_HSE06_unless_they_name_another_method": ["At the other charge's structure Os_Hf(-2) has a lower electronic state than the one whose values are given: by 0.79 eV in HSE06 (net spin 2 μB), 0.98 eV in DD-r²SCAN (net spin 2 μB), 0.85 eV in HISS (net spin 2 μB) and 0.79 eV in r²SCAN (net spin 2 μB).", "Os_Hf(-3) is never the lowest charge (a negative U), by at least 0.35 eV: -2 and -4 are equal at 4.71 eV from the valence band's edge.", "In HSE06 and HISS an atom moves by over 0.6 Å, so one straight vibration describes the change only roughly.", "In DD-r²SCAN and r²SCAN a curve has a hump between the minima, so the straight line is a poor path, and its barriers, phonon energies and cross-sections may be far off.", "In HISS and r²SCAN the carrier changes its orbital on the defect between the minima. The curves keep to one orbital, so barriers beyond that change are less sure."]}, "run_times": ["HSE06 relaxation and search for lower electronic states in our DFT code, 2 runs (144 atoms): 45 to 46 s each on one H200.", "HSE06 relaxation and search for lower electronic states in our DFT code (144 atoms): 57 s on one H100.", "HSE06 in our DFT code: both charges' relaxations, the points of both curves, and the searches for lower electronic states (144 atoms): 418 s on one H200.", "HSE06 relaxation of the perfect supercell, and band edges in the primitive cell, in our DFT code (144 atoms): 19 s on one H200.", "HSE06 electron–phonon couplings with the band edges in our DFT code (144 atoms): 133 s on one H200.", "DD-r²SCAN in our DFT code: both charges' relaxations, the points of both curves, and the searches for lower electronic states (144 atoms): 525 s on one H200.", "DD-r²SCAN relaxation of the perfect supercell, and band edges in the primitive cell, in our DFT code (144 atoms): 17 s on one H200.", "HISS in our DFT code: both charges' relaxations, the points of both curves, and the searches for lower electronic states (144 atoms): 583 s on one H200.", "HISS relaxation of the perfect supercell, and band edges in the primitive cell, in our DFT code (144 atoms): 49 s on one H200.", "r²SCAN in our DFT code: both charges' relaxations, the points of both curves, and the searches for lower electronic states (144 atoms): 1,770 s on 32 vCPUs (AMD EPYC).", "r²SCAN relaxation of the perfect supercell, and band edges in the primitive cell, in our DFT code (144 atoms): 20 s on 32 vCPUs (AMD EPYC)."]}